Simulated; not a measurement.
{"formula": "RuIr3O8", "space_group": "Immm", "property": "phonon-limited electrical resistivity", "method": {"name": "An attempt at harmonic phonons and their coupling to each spin's electrons by linear response in PBEsol, without spin–orbit coupling", "program": "dft", "known_error": "It leaves out magnons and disorder of the spins, and in our tests it gave 0.24 to 0.79 times the measured resistivities of seven magnets that are ordered at 300 K, and Fe's current a polarisation of 21%, against 77% measured in a film (arXiv:2412.20531)."}, "notes": ["It's in PBEsol since the DFT code's linear response in r²SCAN doesn't take magnets.", "The remaining notes are on the crystal's structure and ground state.", "Without a U, r²SCAN can turn an insulating oxide or halide with moments into a metal.", "The magnetic orders were compared without spin–orbit coupling, which is strong on Ru, and can change which is lowest.", "r²SCAN can give a metal moments that are too large, or that the real one lacks, and can choose the wrong order."], "values": {"resistivity_300K_microohm_cm": null}, "structure": {"cell": {"a": 6.301, "b": 6.342, "c": 6.346}, "sites": [["Ru", "2a", 0, 0, 0], ["Ir", "2b", 0, 0.5, 0.5], ["Ir", "4f", 0.2509, 0.5, 0], ["O", "4i", 0, 0, 0.3077], ["O", "4j", 0.5, 0, 0.3081], ["O", "8n", 0.2493, 0.1918, 0]], "relaxed_in": "r²SCAN", "starting_structure": "an ordered model of a disordered alloy, made by putting other elements into a structure from the Materials Project or the Crystallography Open Database and relaxing it with the learned potential PET-OMat"}, "ground_state": {"method": "r²SCAN", "program": "dft", "energy_above_hull_meV_per_atom": 0, "magnetic_order": "ferromagnetic"}, "notes_on_the_results": {"notes": ["No value is given. PBEsol loses its moments, so the response would be of another state than the ground state's. Either state may be the real one."]}, "run_times": {"this_property": ["PBEsol single point, 2 runs (12 atoms): 8 s (72 k-points, spin-polarised) and 10 s (9×9×9 k-mesh) on 4 vCPUs (AMD EPYC).", "PBEsol single point (12 atoms, 9×9×9 k-mesh, spin-polarised): 8 s on 16 vCPUs (AMD EPYC).", "PBEsol relaxation (12 atoms, 288 k-points, 7 steps): 11 s on 4 vCPUs (AMD EPYC).", "Together these used 4.1 vCPU-minutes."]}}